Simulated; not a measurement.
{"material": "amorphous Er₀.₆Ga₀.₄O₁.₅ on GaN", "family": "amorphous insulators on GaN and silicon carbide", "design": {"channel": "GaN", "host": "Er", "guest": "Ga", "share": 0.4, "nitrogen": 0}, "what": "one cell of amorphous Er₀.₆Ga₀.₄O₁.₅", "formula": "Er25Ga17O63", "method": "Quenched from the melt with the learned potential PET-MAD, which also gave the vibrations, and relaxed with its cell in r²SCAN (our DFT code). The gap with vibrations is from one snapshot, so its difference from the gap at rest is noisy. A gap is at Γ. It passes over one filled level for every 20 anions, and up to as many empty ones that are spread over fewer than ten atoms. The optical permittivity is from r²SCAN in VASP.", "check_against_measurements": {"summary": "Barriers for holes were compared with 18 photoemission values from three groups, mostly of simple oxides on GaN. A change of insulator within one group's values was 0.63 eV off, against 1.03 eV for predicting no change, but among the metal oxides alone it was hardly better than predicting no change. Barriers for electrons failed the same check (1.6 eV off, no better than no change), and oxynitrides, the interface's own dipole and the other properties are unchecked.", "properties": {"barrier for holes": {"bar": "missed, with an error in a change of 0.63 eV, where 0.5 was allowed and predicting no change gives 1.03", "least_change_taken_as_resolved": "0.65 eV"}}, "failed": {"barrier for electrons": "an error in a change of 1.63 eV, against a bar of 0.50 and 1.60 for predicting no change"}}, "known_limit": "Against 12 measured cases on GaN and SiC, ten of this method's conduction edges were within about 0.8 eV, as often high as low. MgO's was about 3 eV too low, and that of an oxide of Al and Ti 1.5 eV too high. So a change in the barrier for electrons between insulators was no better than predicting none. Where our DFT code holds a lanthanide's 4f shell in the core, it uses pslibrary's PAW files with an added f projector. That projector was set by agreement with VASP, so a repeat in VASP isn't wholly independent.", "caveats": ["The learned potential treated Er as Y. DFT has Er with its 4f shell in the core, so the edges leave out any 4f levels.", "By our own rule, a cell is partly crystallised if its cations' strongest Bragg peak is over half a perfect crystal's. Glassy ones have 0.15 to 0.4 of it, and some lie between.", "The hybrid's gaps of these glasses can miss those of real films by about 2 eV either way. Silica's is 9.9 eV against a measured 8.9 (Afanas'ev and Stesmans, 2000), and MgO's barriers on GaN are 2.3 eV for holes and 0.1 for electrons, against a measured 1.2 and 2.8 (Supardan and colleagues, 2019)."], "quench_ps": 13.8, "partly_crystallised": false, "density_g_cm3": 7.186, "optical_permittivity_zz": 3.525, "gap_ev": {"r2scan": 3.385, "hse06": 4.449, "dielectric_dependent_pbe0": 5.504, "dielectric_dependent_pbe0_with_vibrations": 5.314}, "cations": {"Er": {"anions_around": 6.32, "median_bond_angstrom": 2.276}, "Ga": {"anions_around": 4.235, "median_bond_angstrom": 1.874}}, "largest_force_left_ev_angstrom": 0.034, "structure_from_learned_potential": {"lattice_angstrom": [[11.496, 0.0, 0.0], [0.0, 11.496, 0.0], [0.0, 0.0, 11.496]], "sites_fractional": [["Er", 0.8146, 0.5485, 0.7185], ["O", 0.1775, 0.0239, 0.721], ["Er", 0.4877, 0.2503, 0.6473], ["Ga", 0.9771, 0.6572, 0.3098], ["Er", 0.862, 0.2235, 0.8275], ["Ga", 0.1575, 0.6204, 0.8024], ["O", 0.9899, 0.5876, 0.1633], ["Er", 0.9996, 0.2269, 0.2839], ["Ga", 0.1105, 0.2199, 0.9739], ["O", 0.3469, 0.1492, 0.5068], ["Ga", 0.0632, 0.4213, 0.4596], ["O", 0.283, 0.6264, 0.5176], ["O", 0.5658, 0.2135, 0.1385], ["O", 0.5916, 0.2886, 0.371], ["O", 0.8208, 0.6002, 0.3182], ["O", 0.5042, 0.0815, 0.762], ["O", 0.4943, 0.7578, 0.0284], ["Er", 0.4412, 0.5847, 0.1445], ["O", 0.5127, 0.367, 0.7851], ["O", 0.724, 0.4853, 0.5407], ["Ga", 0.2186, 0.8939, 0.6397], ["Er", 0.0207, 0.713, 0.5752], ["O", 0.1727, 0.0635, 0.9711], ["Er", 0.2776, 0.7599, 0.3871], ["Er", 0.5548, 0.837, 0.2218], ["O", 0.9802, 0.8844, 0.0697], ["Ga", 0.6544, 0.9637, 0.4493], ["O", 0.3328, 0.2024, 0.2575], ["O", 0.8387, 0.705, 0.6154], ["O", 0.0184, 0.5711, 0.7191], ["O", 0.1549, 0.4727, 0.879], ["O", 0.1449, 0.7719, 0.7164], ["Ga", 0.8082, 0.3496, 0.5495], ["O", 0.9034, 0.0518, 0.2415], ["Er", 0.1244, 0.8897, 0.8929], ["O", 0.307, 0.2431, 0.7365], ["Ga", 0.3764, 0.0032, 0.4478], ["Er", 0.1166, 0.1879, 0.6445], ["Er", 0.1399, 0.6961, 0.1068], ["O", 0.9249, 0.8063, 0.3698], ["O", 0.108, 0.1344, 0.443], ["O", 0.8922, 0.416, 0.901], ["Er", 0.9061, 0.4296, 0.0909], ["Er", 0.4297, 0.7067, 0.6502], ["O", 0.3604, 0.8769, 0.5568], ["Er", 0.6268, 0.4149, 0.9325], ["O", 0.6763, 0.9936, 0.1591], ["O", 0.0646, 0.2608, 0.8186], ["Er", 0.2459, 0.3742, 0.1609], ["O", 0.9535, 0.1428, 0.9823], ["O", 0.1116, 0.0823, 0.2], ["O", 0.4197, 0.4269, 0.2611], ["O", 0.1213, 0.7597, 0.2859], ["Ga", 0.5976, 0.9521, 0.7493], ["Er", 0.2832, 0.0396, 0.1427], ["O", 0.3161, 0.8831, 0.831], ["O", 0.1589, 0.3465, 0.3439], ["O", 0.722, 0.4903, 0.0869], ["Ga", 0.7215, 0.6028, 0.1945], ["Ga", 0.0239, 0.4221, 0.8009], ["Ga", 0.4812, 0.2784, 0.254], ["O", 0.6874, 0.5853, 0.8473], ["O", 0.9217, 0.1138, 0.6686], ["O", 0.8952, 0.3709, 0.6867], ["Er", 0.7279, 0.6801, 0.4657], ["Er", 0.3275, 0.0892, 0.8431], ["O", 0.6809, 0.9723, 0.6096], ["O", 0.5486, 0.8005, 0.7625], ["O", 0.6998, 0.2343, 0.9193], ["O", 0.8427, 0.294, 0.2115], ["O", 0.7072, 0.237, 0.6123], ["Er", 0.6549, 0.7545, 0.9228], ["O", 0.4137, 0.4033, 0.5446], ["Er", 0.8288, 0.8759, 0.209], ["Er", 0.7149, 0.1702, 0.2618], ["O", 0.3964, 0.7474, 0.2497], ["Er", 0.0703, 0.951, 0.3539], ["O", 0.5161, 0.9873, 0.3742], ["Er", 0.3383, 0.3993, 0.8632], ["O", 0.2733, 0.2648, 0.9956], ["O", 0.4568, 0.4634, 0.0001], ["O", 0.5477, 0.6479, 0.5252], ["Ga", 0.9911, 0.0403, 0.0956], ["O", 0.6866, 0.9451, 0.8849], ["O", 0.2733, 0.9595, 0.3313], ["Ga", 0.7889, 0.0999, 0.5867], ["O", 0.5868, 0.611, 0.2806], ["O", 0.1066, 0.7073, 0.9251], ["O", 0.7674, 0.0763, 0.4284], ["O", 0.9327, 0.3258, 0.4484], ["Ga", 0.2857, 0.4847, 0.5911], ["O", 0.6891, 0.8365, 0.3605], ["O", 0.1271, 0.8644, 0.5097], ["Er", 0.5398, 0.4748, 0.4236], ["O", 0.2571, 0.5558, 0.1306], ["O", 0.0683, 0.3132, 0.1099], ["Er", 0.6117, 0.0862, 0.9979], ["O", 0.3095, 0.5654, 0.7384], ["O", 0.1559, 0.3859, 0.5861], ["O", 0.7145, 0.7484, 0.1184], ["Ga", 0.3825, 0.8556, 0.9724], ["O", 0.4299, 0.0118, 0.0104], ["O", 0.0347, 0.5757, 0.4406], ["Ga", 0.2451, 0.2114, 0.3965], ["O", 0.2462, 0.859, 0.06]]}, "structure_after_r2scan": {"lattice_angstrom": [[11.701, -0.043, -0.029], [-0.043, 11.137, 0.073], [-0.029, 0.073, 11.304]], "sites_fractional": [["Er", 0.8276, 0.5443, 0.7283], ["O", 0.1764, 0.0333, 0.7142], ["Er", 0.4942, 0.2584, 0.6557], ["Ga", 0.9736, 0.657, 0.3143], ["Er", 0.8634, 0.2196, 0.8338], ["Ga", 0.158, 0.6211, 0.8021], ["O", 0.991, 0.5786, 0.1712], ["Er", 0.0008, 0.2244, 0.282], ["Ga", 0.1117, 0.2174, 0.9748], ["O", 0.3529, 0.1492, 0.5036], ["Ga", 0.0658, 0.4193, 0.4614], ["O", 0.2969, 0.6145, 0.5066], ["O", 0.5661, 0.2245, 0.1307], ["O", 0.5919, 0.3005, 0.3614], ["O", 0.8148, 0.6134, 0.3192], ["O", 0.4987, 0.0849, 0.7686], ["O", 0.4943, 0.7594, 0.0295], ["Er", 0.4283, 0.5927, 0.1414], ["O", 0.5211, 0.3817, 0.7879], ["O", 0.7433, 0.4923, 0.5515], ["Ga", 0.2265, 0.899, 0.6373], ["Er", 0.0179, 0.721, 0.5772], ["O", 0.1753, 0.0611, 0.9694], ["Er", 0.2729, 0.7583, 0.3855], ["Er", 0.556, 0.8316, 0.2216], ["O", 0.9787, 0.869, 0.1005], ["Ga", 0.6433, 0.9648, 0.445], ["O", 0.3303, 0.2027, 0.254], ["O", 0.8441, 0.711, 0.6302], ["O", 0.0248, 0.5686, 0.7139], ["O", 0.1618, 0.4691, 0.8781], ["O", 0.1497, 0.7734, 0.7142], ["Ga", 0.8152, 0.3484, 0.5506], ["O", 0.9061, 0.051, 0.2501], ["Er", 0.1362, 0.8896, 0.8848], ["O", 0.3277, 0.2618, 0.7429], ["Ga", 0.3769, 0.0022, 0.4397], ["Er", 0.0782, 0.1799, 0.6334], ["Er", 0.1272, 0.6975, 0.105], ["O", 0.9276, 0.808, 0.3857], ["O", 0.1081, 0.1295, 0.4417], ["O", 0.902, 0.4139, 0.8965], ["Er", 0.9082, 0.4292, 0.0876], ["Er", 0.4332, 0.6985, 0.6403], ["O", 0.3631, 0.8711, 0.5526], ["Er", 0.6288, 0.4152, 0.9384], ["O", 0.6783, 0.0013, 0.1621], ["O", 0.0683, 0.2498, 0.8162], ["Er", 0.24, 0.3751, 0.1596], ["O", 0.9539, 0.1333, 0.9813], ["O", 0.1112, 0.0814, 0.1962], ["O", 0.4096, 0.4325, 0.2609], ["O", 0.1188, 0.7551, 0.288], ["Ga", 0.5844, 0.9496, 0.7517], ["Er", 0.28, 0.0378, 0.1406], ["O", 0.3161, 0.891, 0.826], ["O", 0.1578, 0.347, 0.3419], ["O", 0.7324, 0.4872, 0.087], ["Ga", 0.7186, 0.6035, 0.192], ["Ga", 0.0346, 0.4149, 0.7963], ["Ga", 0.4769, 0.282, 0.2476], ["O", 0.6995, 0.5829, 0.8519], ["O", 0.9086, 0.1009, 0.6713], ["O", 0.9098, 0.3578, 0.6844], ["Er", 0.7364, 0.6808, 0.4799], ["Er", 0.3225, 0.1019, 0.8416], ["O", 0.6651, 0.9695, 0.6089], ["O", 0.5373, 0.7925, 0.7666], ["O", 0.7045, 0.233, 0.92], ["O", 0.8478, 0.2953, 0.212], ["O", 0.7068, 0.2414, 0.6173], ["Er", 0.6514, 0.7509, 0.9241], ["O", 0.4203, 0.4022, 0.5429], ["Er", 0.822, 0.8765, 0.2241], ["Er", 0.7121, 0.1806, 0.258], ["O", 0.3951, 0.7536, 0.2536], ["Er", 0.0715, 0.9456, 0.3482], ["O", 0.5112, 0.9839, 0.3619], ["Er", 0.3475, 0.4085, 0.8673], ["O", 0.2742, 0.267, 0.9966], ["O", 0.4659, 0.4722, 0.0028], ["O", 0.5573, 0.6476, 0.5212], ["Ga", 0.9875, 0.0315, 0.1009], ["O", 0.6784, 0.943, 0.8855], ["O", 0.2691, 0.9595, 0.327], ["Ga", 0.7751, 0.0962, 0.5893], ["O", 0.5793, 0.6154, 0.2652], ["O", 0.0918, 0.7082, 0.9218], ["O", 0.7532, 0.083, 0.4267], ["O", 0.9393, 0.3151, 0.4519], ["Ga", 0.2891, 0.4724, 0.5925], ["O", 0.6876, 0.8333, 0.3635], ["O", 0.1333, 0.8654, 0.5076], ["Er", 0.5302, 0.4821, 0.4134], ["O", 0.2504, 0.5594, 0.1195], ["O", 0.0674, 0.3127, 0.1078], ["Er", 0.608, 0.0864, 0.9984], ["O", 0.3116, 0.566, 0.7358], ["O", 0.158, 0.3739, 0.5866], ["O", 0.7144, 0.7551, 0.1153], ["Ga", 0.3838, 0.8582, 0.9697], ["O", 0.4272, 0.0168, 0.0134], ["O", 0.0303, 0.5763, 0.449], ["Ga", 0.2452, 0.2104, 0.3992], ["O", 0.246, 0.8519, 0.0535]]}, "run_times": ["r²SCAN and HSE06 on the channel's crystal in our DFT code (4 atoms): 11 s on 16 vCPUs (Intel Xeon).", "melt, quench and vibrations of the glass with PET-MAD, 6 runs (105 atoms): 1,356 to 2,950 s each on 4 vCPUs (AMD EPYC, Intel Xeon).", "r²SCAN relaxation of the glass in our DFT code, 6 runs (105 atoms): 217 to 968 s each on 16 vCPUs (AMD EPYC).", "levels of the glass in our DFT code, once with HSE06 and twice with dielectric-dependent PBE0, 6 runs (105 atoms): 283 to 918 s each on 16 vCPUs (AMD EPYC, Intel Xeon).", "melt and quench of the insulator on the channel with PET-MAD, 10 runs (292 atoms): 757 to 2,540 s each on 16 vCPUs (AMD EPYC, Intel Xeon).", "r²SCAN relaxation of the stack in our DFT code, 10 runs (382 atoms): 482 to 837 s each on 16 vCPUs (AMD EPYC, Intel Xeon)."]}